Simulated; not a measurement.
{"formula": "Li7Ti5O12", "space_group": "P1", "property": "relaxed structure and formation energy", "method": {"name": "r²SCAN+U (U = 1.4 eV on Ti)", "program": "dft", "known_error": "On oxides and halides with a U in our tests, it missed measured formation enthalpies by 0.03 eV per atom and volumes by 1% on average. Its competing phases and elements may have used any of our builds. Put on one zero, their energies agreed within 0.13 meV per atom in nine of ten, but about one magnetic run in fifty ended in another state."}, "notes": ["A learned potential took the relaxation's first steps, and DFT finished it. No distortion of lower symmetry was looked for, except any that an order of spins or orbitals brings, so the crystal may be unstable against one.", "The hull is built from a list of measured and predicted phases of these elements, in the same method. Most of those were relaxed by a learned potential and then loosely by DFT, which in a few left the potential's cell as it was.", "The energies of the metals with a U, and of O₂, F₂ and Cl₂, each have a shift that is fitted to measured formation enthalpies.", "A label such as Li1 counts that element's sites, in the structure's order.", "The formation energy is relative to bcc Li, Ti's fitted energy and O₂'s fitted energy.", "In our tests on six oxides and oxyhalides of Ti or V with one d electron, the gap in r²SCAN with a U was 0.1 to 0.7 eV too narrow in three, but about 0.8 too wide in the three whose measured gaps are only 0.1 to 0.2 eV.", "r²SCAN+U can choose the wrong magnetic order, or give one to a crystal that really has none.", "A U can give moments to a compound with one d electron that really has none, as it does the metal SrVO₃, and VO₂, whose ions really pair.", "With a U, an order of the d orbitals can distort a crystal far more than it really does."], "caution": "Some of these results are doubtful; see the notes after them.", "values": {"formation_energy_eV_per_atom": -2.861, "energy_above_hull_meV_per_atom": 8, "band_gap_eV": 0.54, "gap_is_direct": false, "least_direct_gap_eV": 0.8, "density_g_per_cm3": 3.64, "volume_Å3_per_atom": 9.11, "magnetic_order": "ferromagnetic", "kind_of_order_is_decided_in_this_method": false, "net_moment_μB_per_formula_unit": 3.0, "dimensions_of_bonding": 3, "is_polar": true, "nearest_neighbours_Å": {"Ti–O": 1.95, "Li–O": 2.06}, "neighbours": {"Li1, Li2, Li3, Li4, Li6 and Li7": "6 O at 2.06 to 2.29 Å [LiO₆ octahedron, uneven bonds, angles 83 to 97°]", "Li5": "6 O at 2.08 to 2.21 Å [LiO₆ octahedron, angles 83 to 94°]", "Ti1, Ti3 and Ti5": "6 O at 1.97 to 2.11 Å [TiO₆ octahedron, angles 85 to 92°]", "Ti2 and Ti4": "6 O at 1.95 to 1.99 Å [TiO₆ octahedron, angles 83 to 94°]", "O1, O2, O5, O6, O9 and O10": "2 Ti at 1.95 to 1.99 Å and 4 Li at 2.06 to 2.21 Å", "O3, O4, O7 and O11": "3 Ti at 1.97 to 2.11 Å and 3 Li at 2.10 to 2.18 Å", "O8": "3 Ti at 2.04 Å and 3 Li (1 at 2.28 and 2 at 2.29 Å)", "O12": "3 Li at 2.07 Å and 3 Ti at 2.07 Å"}, "shortest_distances_of_other_pairs_Å": {"Li–Li": 2.86, "Ti–Ti": 2.89, "Li–Ti": 2.9}, "lowest_mixture_of_other_formulas": [{"formula": "Li2TiO3", "space_group": "C2/c", "share_of_atoms": 0.5, "formation_energy_eV_per_atom": -2.877, "structure_is_from": "the Materials Project"}, {"formula": "LiTiO2", "space_group": "C2/c", "share_of_atoms": 0.5, "formation_energy_eV_per_atom": -2.861, "structure_is_from": "the Materials Project"}], "energy_above_that_mixture_meV_per_atom": 8}, "structure": {"cell": {"a": 5.105, "b": 5.108, "c": 9.829, "alpha": 95.01, "beta": 94.9, "gamma": 119.98}, "sites": [["Li", "1a", 0, 0, 0], ["Li", "1a", 0.0706, 0.3995, 0.2458], ["Li", "1a", 0.15, 0.8057, 0.4894], ["Li", "1a", 0.3058, 0.6468, 1], ["Li", "1a", 0.4834, 0.4849, 0.4946], ["Li", "1a", 0.6594, 0.3055, 0], ["Li", "1a", 0.8275, 0.1533, 0.4891], ["Ti", "1a", 0.2254, 0.2208, 0.745], ["Ti", "1a", 0.4041, 0.0672, 0.2482], ["Ti", "1a", 0.5714, 0.9116, 0.7449], ["Ti", "1a", 0.7352, 0.7313, 0.2422], ["Ti", "1a", 0.9155, 0.5652, 0.745], ["O", "1a", 0.0323, 0.7205, 0.133], ["O", "1a", 0.1072, 0.0786, 0.3574], ["O", "1a", 0.1892, 0.5257, 0.6241], ["O", "1a", 0.2782, 0.9403, 0.8685], ["O", "1a", 0.3916, 0.3621, 0.133], ["O", "1a", 0.4651, 0.795, 0.3574], ["O", "1a", 0.5312, 0.1845, 0.6266], ["O", "1a", 0.6056, 0.6012, 0.851], ["O", "1a", 0.6739, 0.0027, 0.1329], ["O", "1a", 0.749, 0.4364, 0.3575], ["O", "1a", 0.8733, 0.868, 0.6265], ["O", "1a", 0.9458, 0.2746, 0.8714]], "relaxed_in": "r²SCAN+U (U = 1.4 eV on Ti)", "before_relaxation": {"source": "a calculated one from the Materials Project", "space_group": "C2/m", "cell": {"a": 5.066, "b": 8.775, "c": 9.802, "beta": 99.93}, "sites": [["Li", "2a", 0, 0, 0], ["Li", "4i", 0.2446, 0, 0.757], ["Li", "8j", 0.2442, 0.163, 0.2446], ["Ti", "2d", 0, 0.5, 0.5], ["Ti", "4g", 0, 0.3333, 0], ["Ti", "4h", 0, 0.1576, 0.5], ["O", "4i", 0.1236, 0, 0.3727], ["O", "4i", 0.3934, 0, 0.1137], ["O", "8j", 0.1287, 0.3324, 0.3837], ["O", "8j", 0.14, 0.1776, 0.8865]]}}, "notes_on_the_results": {"notes": ["The crystal's relaxation began in space group C2/m with 24 atoms in the primitive cell, and didn't keep that symmetry.", "Through its 6 O, each Li shares edges with 6 to 7 Li and 5 to 6 Ti, and corners with 1 to 6 Li (Li–O–Li 171 to 172°) and 0 to 5 Ti. Through their 6 O, Ti1, Ti3 and Ti5 each share edges with 6 Li and 6 Ti, and corners with 6 Li. Through their 6 O, Ti2 and Ti4 each share edges with 9 Li and 3 Ti, and corners with 6 Li.", "No other structure of this formula was found to lie lower.", "The magnetic order is undecided, since the lowest states are too close to rank with confidence.", "Occupations of the d shells' natural orbitals, out of 1 for each spin, with U = 1.4 eV on Ti: Ti3, majority 0.87, 0.25, 0.22, 0.19, 0.18 and minority 0.23, 0.20, 0.11 × 2, 0.09; Ti4, 0.30 × 2, 0.17 × 3 in both spins; Ti2, 0.30 × 2, 0.17 × 3 in both spins; Ti5, majority 0.87, 0.25, 0.22, 0.19, 0.18 and minority 0.23, 0.21, 0.11 × 2, 0.09. Other sites are left out.", "The electrons with a U may settle in several states, and this is the lowest that a search found in this cell. The orbitals with a U have less symmetry than the starting structure, and the atoms were free to follow.", "The band gap runs from the top of the valence bands at the zone-boundary point k = (0, 0, 0.5) in the majority spin to the bottom of the conduction bands at the zone-boundary point k = (0, 0.5, −0.5) in the other. The least direct gap within one spin lies at a point near k = (0, 0.11, −0.5). Here k is in the reciprocal axes of the conventional cell."]}, "run_times": {"relaxation_and_ground_state": ["The learned potential PET-MAD, first guess at the structure, which DFT may not use (24 atoms): 17 s on 4 vCPUs (Intel Xeon).", "r²SCAN+U single point (24 atoms, 50 k-points, spin-polarised): 37 s on 4 vCPUs (Intel Xeon).", "r²SCAN+U search for the lowest filling of the orbitals, 3 runs (24 atoms, spin-polarised, light settings): from 21 s (18 k-points) to 4.8 min (12 k-points) on 4 vCPUs (AMD EPYC), summing to 9.1 min.", "r²SCAN+U single point, 3 runs (24 atoms, spin-polarised): from 23 s (50 k-points) to 50 s (42 k-points) on 4 vCPUs, summing to 97 s.", "r²SCAN+U single point, 44 runs: from 9 s (24 atoms, 75 k-points, light settings) to 2.5 min (96 atoms, 24 k-points, spin-polarised, light settings) on 16 vCPUs, summing to 32 min.", "r²SCAN+U relaxation, 8 runs (spin-polarised): from 30 s (24 atoms, 224 k-points, 2 steps) to 3.7 min (48 atoms, 48 k-points, 9 steps) on 16 vCPUs, summing to 14 min.", "r²SCAN+U single point with band energies, 2 runs (24 atoms, 224 k-points, spin-polarised): 78 s (bands at 104 k-points) and 2.6 min (bands at 347 k-points) on 16 vCPUs (Intel Xeon).", "Together these used 14 vCPU-hours."]}}